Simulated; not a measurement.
{"material": "amorphous SiO₂/largely crystalline HfO₂ with an oxide layer of 75% Sc and 25% Zr", "family": "dipole layers between amorphous silica and largely crystalline hafnia", "design": {"dopant": "Sc", "codopant": "Zr", "share": 25}, "added_cations_1e14_per_cm2": {"Sc": 5.44, "Zr": 1.81}, "method": "Learned potentials made this structure. NEP89 quenched the two films, and PET-MAD relaxed them, and then, with every mass set to 25 u, melted the middle of the stack at 5000 K, held it at 3200 K for 4.5 ps, cooled it to 1400 K in 9 ps and then to 100 K, and relaxed it. r²SCAN at 500 eV (PAW, Γ point, dipole correction) then relaxed it for up to 12 steps, towards 0.12 eV/Å. Atoms tagged 0 stayed where the potentials put them, and those tagged 2 moved as one body. The undoped stacks' and crystalline oxides' values were calculated beforehand in the DFT code, with the same PAW files. A threshold shift is the vacuum step of a blank, which is the same stack with a layer of HfO₂, less this stack's.", "check_against_measurements": "This method missed its check: for six elements, differences between mean shifts were 0.32 V off, where 0.25 was allowed and predicting no change gives 0.44. That supports a large change's direction, and not its size. The other quantities are unchecked. Measured with Sc alone, in other stacks: −0.05 V for a whole film of its oxide, with fixed charge taken out (Adachi et al., ECS Transactions 11(4), 157, 2007). No measured shift was compared for Zr.", "limits": "There is no silicon channel, gate metal or fixed charge, and the layer was put at the interface by hand. The potentials have no explicit long-range electrostatics. PET-MAD's energies favour large dipoles more than r²SCAN's do, so it probably exaggerates differences between layers. The slab's free faces can set its gap. The melt's height is fixed by an assumed volume for each oxide, which the added thickness mostly repeats.", "note": "This is one small glass. Its step scatters from glass to glass by 0.6 to 1.2 V, depending on the layer, so only the mean of many is a prediction. A state's shares are as the DFT code divides it among the atoms, and another division would give other shares.", "zero_of_the_shifts": "The blank only adds HfO₂ to HfO₂, which should shift nothing, yet its vacuum step lies 0.26 ± 0.05 V from that of the stack with no layer, for an unknown cause. So the zero of these shifts is unsure by about that much, and those from the blank were mostly more negative than the measured ones. This layer's mean shift is negative from the blank and positive from the stack with no layer, so the calculation doesn't show which way it moves a threshold.", "threshold_shift_of_all_cells_V": {"mean": -0.124, "standard_error": 0.065, "cells": 127, "mean_from_the_stack_with_no_layer": 0.14}, "r2SCAN": {"vacuum_step_hafnia_less_silica_eV": -2.326, "slab_gap_eV": 4.112, "highest_filled_state_shares": {"O": 0.95, "Si": 0.01, "Hf": 0.01, "Zr": 0.01, "Sc": 0.01}, "lowest_empty_state_shares": {"O": 0.39, "Si": 0.0, "Hf": 0.53, "Zr": 0.01, "Sc": 0.07}, "threshold_shift_V": 1.036, "largest_force_left_eV_per_angstrom": 0.11, "dopants": {"Sc": {"effective_coordination_number": 4.95, "oxygen_bond_angstrom": 2.087, "share_of_its_oxygens_on_Si": 0.34, "share_of_its_oxygens_on_Hf": 0.72}, "Zr": {"effective_coordination_number": 4.97, "oxygen_bond_angstrom": 2.074, "share_of_its_oxygens_on_Si": 0.17, "share_of_its_oxygens_on_Hf": 0.75}}, "Si_O_Si_bridges": 43, "oxygens_on_one_Si": 10, "O_O_bonds": 0}, "structure_from_the_learned_potentials": {"cell_angstrom": [10.5, 10.5, 29.0], "elements": "O Si O Si O O O Si Si Si Si O O O O O O O Si O O O O O O O O Si Si O O O Si Si Si Si O O O O O Si O Si Si O O Si O O O Si Si Si O O Si O O O O O O O O O O Si Si O O Si O O O Hf Hf O O O O Hf Hf O O Hf O O O Hf Hf O Hf O O O O O O Hf Hf Hf O Hf Hf O O O O O O O O O Hf Hf Hf O O O O Hf Hf O O O Hf O O Hf O Hf Hf O Hf O O O O Hf O O O O O O O O Zr Zr O O O Sc O O O Sc O Sc Sc Sc Sc O O", "tags": "000111001000100001110011001000101100001100001110000111111100111110111110122111221122221221111121112222111211111111122221222222111121212122122222111111111111111111111", "positions_angstrom": [[5.39, 8.342, 5.95], [2.246, 3.444, 6.034], [2.34, 6.485, 8.018], [2.152, 8.75, 11.746], [9.226, 5.17, 10.846], [5.784, 9.638, 12.958], [1.194, 2.421, 5.316], [0.856, 8.887, 6.532], [7.937, 4.466, 10.168], [4.861, 2.137, 6.648], [2.404, 6.354, 6.389], [0.125, 1.775, 7.641], [9.485, 9.356, 10.626], [1.341, 10.381, 6.095], [5.27, 7.155, 8.265], [6.27, 3.005, 6.66], [5.158, 4.375, 8.509], [3.491, 3.673, 10.388], [1.346, 1.316, 11.406], [5.603, 6.908, 12.732], [3.773, 2.955, 5.741], [7.704, 4.504, 8.544], [7.112, 4.868, 13.581], [3.444, 4.643, 13.025], [3.962, 6.274, 6.02], [1.108, 8.76, 8.13], [2.381, 8.086, 10.268], [6.443, 4.4, 7.513], [5.823, 9.786, 6.563], [7.312, 9.922, 5.975], [7.309, 0.282, 10.194], [1.628, 7.661, 5.794], [6.972, 6.053, 12.442], [7.111, 1.712, 10.867], [0.986, 2.712, 8.621], [5.941, 8.342, 9.121], [6.418, 5.698, 6.521], [5.719, 9.681, 8.192], [2.021, 10.374, 11.6], [0.889, 8.146, 12.522], [4.353, 1.982, 8.199], [0.433, 1.247, 6.138], [5.031, 0.62, 6.09], [8.786, 10.09, 6.527], [9.137, 1.2, 13.042], [5.285, 8.451, 10.586], [3.513, 8.426, 12.557], [1.553, 7.498, 9.031], [9.752, 8.802, 6.264], [9.444, 0.815, 5.675], [1.853, 4.984, 5.698], [2.678, 3.938, 11.801], [0.231, 5.145, 10.294], [5.097, 8.394, 12.205], [10.289, 1.249, 11.928], [2.122, 2.462, 12.266], [6.806, 3.988, 14.882], [5.655, 2.323, 10.481], [0.121, 3.906, 9.268], [8.699, 10.322, 8.143], [7.545, 8.257, 9.304], [6.77, 5.232, 11.021], [8.202, 7.061, 12.549], [0.351, 6.596, 9.603], [1.448, 1.75, 9.843], [2.088, 3.343, 7.633], [1.399, 4.879, 11.37], [8.34, 9.673, 9.572], [4.64, 3.085, 9.413], [8.134, 2.88, 10.463], [9.38, 2.272, 14.198], [5.295, 6.881, 6.663], [6.813, 9.052, 15.436], [7.716, 0.54, 23.68], [7.388, 9.29, 21.866], [4.443, 5.632, 19.49], [4.614, 9.292, 19.564], [0.808, 7.466, 20.036], [10.157, 0.544, 23.629], [4.859, 9.296, 21.67], [5.99, 5.851, 18.186], [2.028, 7.538, 18.381], [1.026, 4.04, 22.155], [2.465, 4.038, 23.682], [4.906, 7.544, 23.628], [8.862, 5.79, 23.255], [5.875, 2.524, 17.763], [7.716, 4.04, 23.684], [2.139, 2.29, 21.867], [9.934, 2.371, 19.582], [7.246, 7.533, 18.502], [0.76, 0.555, 20.024], [7.263, 4.135, 18.297], [5.976, 0.541, 19.826], [2.466, 0.539, 23.681], [3.395, 0.472, 19.792], [10.444, 0.328, 16.118], [8.779, 0.561, 19.654], [7.388, 2.291, 21.868], [3.61, 5.789, 23.256], [3.611, 9.288, 23.255], [6.276, 4.041, 22.157], [3.06, 3.808, 15.939], [9.934, 5.785, 19.58], [9.84, 9.33, 19.578], [2.138, 9.29, 21.867], [6.049, 7.683, 20.074], [8.658, 4.128, 19.774], [7.868, 0.789, 16.152], [0.749, 2.144, 18.001], [0.223, 4.008, 16.299], [5.959, 3.95, 19.951], [6.248, 2.455, 14.666], [5.436, 4.516, 15.612], [4.584, 2.223, 19.475], [1.025, 0.54, 22.156], [8.862, 2.29, 23.257], [10.157, 4.045, 23.626], [10.111, 2.297, 21.671], [0.558, 6.086, 17.85], [7.717, 7.54, 23.681], [1.026, 7.54, 22.153], [8.861, 9.29, 23.256], [2.466, 7.538, 23.679], [10.11, 9.299, 21.67], [10.109, 5.798, 21.67], [1.957, 0.457, 18.331], [5.866, 9.045, 17.932], [0.779, 9.237, 18.16], [8.96, 9.463, 15.814], [2.138, 5.788, 21.867], [4.599, 2.478, 16.099], [6.275, 7.54, 22.155], [3.42, 1.788, 17.657], [6.275, 0.539, 22.155], [8.753, 7.564, 19.849], [7.388, 5.789, 21.869], [10.157, 7.545, 23.626], [3.509, 7.538, 19.778], [3.611, 2.289, 23.257], [4.861, 2.295, 21.673], [4.906, 4.044, 23.628], [4.907, 0.541, 23.627], [4.859, 5.798, 21.672], [3.43, 3.867, 19.403], [8.462, 9.193, 17.877], [3.097, 5.868, 17.916], [7.989, 4.138, 16.015], [9.676, 2.186, 16.183], [4.888, 8.982, 16.074], [0.687, 4.101, 19.926], [8.475, 5.884, 17.941], [4.066, 7.344, 15.454], [3.833, 5.436, 14.801], [4.744, 0.474, 15.472], [7.573, 1.433, 12.463], [8.553, 2.436, 17.999], [7.391, 0.626, 18.179], [3.284, 9.241, 17.763], [6.561, 0.358, 14.292], [9.489, 8.491, 12.369], [1.9, 4.101, 17.633], [9.647, 5.72, 16.27], [8.917, 10.163, 13.7], [9.549, 7.574, 15.589]]}, "structure_after_r2SCAN": {"cell_angstrom": [10.5, 10.5, 29.0], "elements": "O Si O Si O O O Si Si Si Si O O O O O O O Si O O O O O O O O Si Si O O O Si Si Si Si O O O O O Si O Si Si O O Si O O O Si Si Si O O Si O O O O O O O O O O Si Si O O Si O O O Hf Hf O O O O Hf Hf O O Hf O O O Hf Hf O Hf O O O O O O Hf Hf Hf O Hf Hf O O O O O O O O O Hf Hf Hf O O O O Hf Hf O O O Hf O O Hf O Hf Hf O Hf O O O O Hf O O O O O O O O Zr Zr O O O Sc O O O Sc O Sc Sc Sc Sc O O", "tags": "000111001000100001110011001000101100001100001110000111111100111110111110122111221122221221111121112222111211111111122221222222111121212122122222111111111111111111111", "positions_angstrom": [[5.39, 8.342, 5.95], [2.246, 3.444, 6.034], [2.34, 6.485, 8.018], [2.107, 8.745, 11.734], [9.199, 5.16, 10.852], [5.698, 9.651, 12.908], [1.194, 2.421, 5.316], [0.856, 8.887, 6.532], [7.912, 4.478, 10.151], [4.861, 2.137, 6.648], [2.404, 6.354, 6.389], [0.125, 1.775, 7.641], [9.474, 9.382, 10.624], [1.341, 10.381, 6.095], [5.27, 7.155, 8.265], [6.27, 3.005, 6.66], [5.158, 4.375, 8.509], [3.434, 3.689, 10.328], [1.334, 1.313, 11.347], [5.51, 6.904, 12.686], [3.773, 2.955, 5.741], [7.704, 4.504, 8.544], [7.122, 4.931, 13.44], [3.459, 4.637, 12.925], [3.962, 6.274, 6.02], [1.108, 8.76, 8.13], [2.375, 8.083, 10.269], [6.443, 4.4, 7.513], [5.823, 9.786, 6.563], [7.312, 9.922, 5.975], [7.276, 0.287, 10.145], [1.628, 7.661, 5.794], [6.888, 6.103, 12.319], [7.055, 1.718, 10.797], [0.986, 2.712, 8.621], [5.941, 8.342, 9.121], [6.418, 5.698, 6.521], [5.719, 9.681, 8.192], [1.968, 10.366, 11.603], [0.867, 8.111, 12.515], [4.353, 1.982, 8.199], [0.433, 1.247, 6.138], [5.031, 0.62, 6.09], [8.786, 10.09, 6.527], [9.109, 1.229, 12.88], [5.246, 8.458, 10.563], [3.461, 8.441, 12.558], [1.553, 7.498, 9.031], [9.752, 8.802, 6.264], [9.444, 0.815, 5.675], [1.853, 4.984, 5.698], [2.641, 3.93, 11.746], [0.203, 5.148, 10.289], [5.029, 8.399, 12.165], [10.252, 1.296, 11.766], [2.102, 2.452, 12.226], [6.687, 4.045, 14.685], [5.593, 2.328, 10.478], [0.121, 3.906, 9.268], [8.699, 10.322, 8.143], [7.54, 8.256, 9.317], [6.707, 5.266, 10.919], [8.072, 7.154, 12.385], [0.342, 6.6, 9.609], [1.502, 1.734, 9.798], [2.088, 3.343, 7.633], [1.349, 4.873, 11.387], [8.331, 9.677, 9.562], [4.606, 3.095, 9.389], [8.084, 2.891, 10.437], [9.344, 2.352, 13.982], [5.295, 6.881, 6.663], [6.75, 9.116, 15.278], [7.528, 0.626, 23.362], [7.2, 9.376, 21.549], [4.282, 5.724, 19.18], [4.424, 9.394, 19.254], [0.637, 7.548, 19.722], [9.968, 0.631, 23.311], [4.671, 9.382, 21.353], [5.832, 5.94, 17.896], [1.884, 7.636, 18.069], [0.837, 4.126, 21.838], [2.277, 4.124, 23.364], [4.718, 7.63, 23.311], [8.673, 5.876, 22.938], [5.719, 2.596, 17.482], [7.528, 4.126, 23.366], [1.95, 2.376, 21.55], [9.767, 2.456, 19.284], [7.075, 7.625, 18.206], [0.578, 0.639, 19.7], [7.104, 4.22, 18.004], [5.792, 0.633, 19.537], [2.278, 0.625, 23.364], [3.196, 0.557, 19.493], [10.351, 0.434, 15.957], [8.599, 0.633, 19.375], [7.2, 2.377, 21.551], [3.422, 5.875, 22.939], [3.423, 9.374, 22.938], [6.087, 4.127, 21.839], [2.919, 3.919, 15.73], [9.763, 5.888, 19.259], [9.673, 9.408, 19.272], [1.95, 9.376, 21.549], [5.863, 7.761, 19.762], [8.492, 4.236, 19.469], [7.764, 0.881, 15.873], [0.605, 2.277, 17.726], [0.076, 4.117, 16.015], [5.78, 4.036, 19.652], [6.101, 2.547, 14.426], [5.339, 4.601, 15.427], [4.399, 2.3, 19.167], [0.836, 0.626, 21.838], [8.674, 2.376, 22.939], [9.968, 4.131, 23.308], [9.922, 2.383, 21.354], [0.402, 6.186, 17.53], [7.528, 7.626, 23.363], [0.837, 7.626, 21.836], [8.673, 9.376, 22.938], [2.277, 7.624, 23.362], [9.921, 9.385, 21.352], [9.921, 5.885, 21.352], [1.769, 0.543, 17.994], [5.715, 9.174, 17.661], [0.61, 9.301, 17.86], [8.881, 9.536, 15.605], [1.95, 5.874, 21.549], [4.439, 2.57, 15.832], [6.087, 7.626, 21.838], [3.273, 1.828, 17.355], [6.086, 0.625, 21.837], [8.569, 7.641, 19.558], [7.2, 5.875, 21.552], [9.968, 7.631, 23.309], [3.331, 7.634, 19.479], [3.422, 2.375, 22.94], [4.672, 2.382, 21.355], [4.718, 4.13, 23.311], [4.718, 0.627, 23.31], [4.671, 5.884, 21.354], [3.264, 3.951, 19.082], [8.316, 9.275, 17.618], [2.942, 5.959, 17.621], [7.856, 4.145, 15.826], [9.559, 2.284, 15.959], [4.776, 9.09, 15.783], [0.518, 4.206, 19.614], [8.314, 5.988, 17.622], [3.935, 7.422, 15.305], [3.732, 5.537, 14.657], [4.638, 0.576, 15.236], [7.518, 1.428, 12.381], [8.384, 2.498, 17.751], [7.213, 0.7, 17.902], [3.125, 9.336, 17.46], [6.484, 0.478, 14.13], [9.473, 8.474, 12.339], [1.709, 4.232, 17.371], [9.5, 5.815, 15.962], [8.935, 10.204, 13.544], [9.471, 7.672, 15.251]]}, "run_times": ["melt and quench of 2 cells with the learned potential PET-MAD, 64 runs (165 atoms): 1,986 to 4,777 s each on 4 vCPUs (AMD EPYC, Intel Xeon).", "r²SCAN relaxation, 128 runs (165 atoms): 116 to 967 s each on 16 vCPUs (AMD EPYC, Intel Xeon).", "HSE06 single point, 4 runs (165 atoms): 430 to 681 s each on 16 vCPUs (AMD EPYC)."]}